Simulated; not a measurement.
{"formula": "GaAlN2", "space_group": "Pmc2_1", "property": "point defect", "of": {"defect": "Fe on Ga's site"}, "method": {"name": "r²SCAN supercell at one k-point, searched from several starting structures in PBEsol, relaxed in VASP, given its energies by single points in our DFT code, corrected for its size, and set against HSE06's band edges", "program": "VASP 6.6.1 for the supercells' structures, with our DFT code for their energies, our DFT code for the band edges and the permittivity, and pydefect 0.10.1 for the correction", "known_error": "Twenty-nine levels of Ti to Cu, nearly all in tetrahedral semiconductors, were 0.2 eV from measured ones on average, but both in gaps of over 3.5 eV were 0.8 too high; formation energies were 0.5 eV off for Schottky and Frenkel pairs, nearly all in halides, and a like calculation of neutral oxygen vacancies was 0.8 eV off. All those tests but the oxygen vacancies' had VASP's energies for the supercells, and not our DFT code's. The cells weren't relaxed again in our DFT code, which would usually change the energies only slightly. A capture's relaxation and emission peak are more sensitive to that."}, "notes": ["Charges from +3 to −3 were calculated, in a supercell of 64 atoms whose images lie 9.8 Å apart. There, at one mean-value k-point, away from Γ, VASP relaxed 32 defect structures with PBEsol, and then, with r²SCAN, the best at each charge that the defect held. A relaxation stops, often at its first step in the second functional, once it is predicted to gain under 4 meV more in the first or 8 meV in the second, and that gain is counted. One that runs out of steps may have up to 50 meV left. The size correction (after Kumagai and Oba) uses a static permittivity of 8.6 to 9.7 by axis.", "N₂ is taken as no richer than at 1000 K and 1 bar, and all else is at 0 K.", "The remaining notes are on the crystal's structure and ground state.", "The gap in r²SCAN is typically 20 to 30% too narrow, by our tests."], "caution": "Some of these results are doubtful; see the notes after them.", "values": {"host_band_gap_eV": 4.38, "stable_charges": [2, 1, 0, -1], "transition_levels": [{"charges": "+2/+1", "above_valence_band_eV": 0.26, "below_conduction_band_eV": 4.11}, {"charges": "+1/0", "above_valence_band_eV": 0.82, "below_conduction_band_eV": 3.56}, {"charges": "0/-1", "above_valence_band_eV": 3.52, "below_conduction_band_eV": 0.86}], "formation_energy_with_fermi_level_at_valence_band_top_eV": {"+3": 0.45, "+2": 0.3, "+1": 0.56, "0": 1.38, "-1": 4.89}, "formation_energy_with_fermi_level_in_mid_gap_eV": 1.38, "growth_for_these_energies": {"favours_the_defect": "most", "chemical_potentials_from_elements_at_0_K_eV": {"Fe": -0.08, "Ga": -0.28}, "in_equilibrium_with": ["N₂ gas at 1000 K and 1 bar", "solid AlN from the Materials Project", "solid Fe₃Ga from the Materials Project"]}, "unpaired_electrons": {"+2": 3, "+1": 4, "0": 5, "-1": 4}, "capture_of_a_carrier": {"charge_before": -1, "captures": "hole", "zero_phonon_line_eV": 3.52, "relaxation_energy_eV": 0.52, "mean_phonon_energy_meV": 81, "huang_rhys_factor": null, "classical_barrier_to_nonradiative_capture_eV": null, "emission_peak_if_radiative_eV": 3.0, "emission_width_at_300_K_eV": 0.51}}, "structure": {"cell": {"a": 3.145, "b": 5.438, "c": 5.093}, "sites": [["Ga", "2a", 0, 0.1683, 0], ["Al", "2b", 0.5, 0.3342, 0.4995], ["N", "2a", 0, 0.1734, 0.385], ["N", "2b", 0.5, 0.3404, 0.8712]], "relaxed_in": "r²SCAN", "starting_structure": "an ordered model of a disordered alloy, made by putting other elements into a structure from the Materials Project or the Crystallography Open Database and relaxing it with the learned potential PET-OMat"}, "ground_state": {"method": "r²SCAN", "program": "our DFT code", "energy_above_hull_meV_per_atom": 3, "magnetic_order": "none"}, "notes_on_the_results": {"notes": ["Aligned by the mean electrostatic potential, HSE06's valence-band top lies 0.62 eV below r²SCAN's, and its conduction-band bottom 0.20 eV above r²SCAN's, whose gap is 3.57 eV with the supercell's settings. Unless it is said below, a deep level stays put while those edges move, so its depth changes by that edge's shift.", "The formation energies and levels are from single points in our DFT code with r²SCAN, at the same k-point, on the structures that VASP relaxed: the perfect cell's and the defect's at charges of +3, +2, +1, 0, −1, −2 and −3. The elements' energies are our DFT code's too, as the chemical potentials are. The structures, the spins, the orbitals that decide which states count and the relaxation that follows a capture are VASP's. So are r²SCAN's own gap and band edges above.", "At a charge of −1, with four unpaired electrons and 93% of the atoms' spin on one Fe, it has 4 N at 2.03 to 2.05 Å, where Ga had 4 N at 1.95 Å. At a charge of 0, with five unpaired electrons and 85% of the atoms' spin on one Fe, it has 4 N at 1.97 Å, where Ga had 4 N at 1.95 Å. At a charge of +1, with four unpaired electrons and 88% of the atoms' spin on one Fe, it has 4 N at 1.89 to 1.94 Å, where Ga had 4 N at 1.95 Å. At a charge of +2, with three unpaired electrons and 90% of the atoms' spin on one Fe, it has 4 N at 1.85 Å, where Ga had 4 N at 1.95 Å.", "These energies put the crystal 3 meV per atom above its competing phases of other formulas, which is within the functional's error, so it is taken as level with them, which narrows the chemical potentials' range or fixes them.", "At a charge of −1 the defect can capture a hole from the valence-band top, which frees 3.52 eV. The atoms then move, by 0.7 amu^½ Å in mass-weighted distance, and give 0.52 eV to phonons, so the emission peaks at 3.00 eV. Of that relaxation, 0.22 eV is the correction for the cell's size, mostly for the ions' polarisation beyond it. The motion and its forces are only those within the cell. By the forces that set off that motion, the phonons' mean energy is 81 meV. That makes the band 0.48 eV wide at half its height in the cold, and 0.51 eV at 300 K. The classical barrier to capture and the Huang–Rhys factor are too sensitive to the small forces that were left on the initial structure to be given. Any error in HSE06's gap passes into these energies. Stiff modes rule the phonons' mean energy, so a Huang–Rhys factor made from it would be a lower bound. This isn't the light of a transition within Fe's own d or f shells, which wasn't calculated. In our tests in GaN, this method's emission peaks were 0.15 to 0.9 eV too low.", "Where Fe has a partly filled d or f shell, its levels are less sure, since r²SCAN misplaces such a shell. That near the valence-band top, and at so high a charge, (+2/+1) may not lie in the gap at all, given the error of the correction for the cell's size.", "With the Fermi level at the valence-band top, the formation energy is 10.28 eV at a charge of −2 and 16.46 eV at −3. By these runs those charges are never stable, and in a larger cell the defect may not keep them.", "At a charge of +3, where it isn't stable, the last carriers may be the band's own, which only so small a cell holds near the defect. The size correction reaches 1.8 eV, so the energy at a charge of +3 is less sure. The level (+2/+1) lies inside r²SCAN's own valence band, and would leave the gap if it moved with that edge to HSE06's. Only the nearest neighbours are listed, so longer bonds may be left out. HSE06 often makes so wide a gap too narrow, by a few tenths of an eV or, in the widest, by over 2 eV, so levels may lie further from one edge or both than is given, and one just inside the true gap may be missed. The edges' error also passes into the formation energies of charged states, and of those with a shallow or localised carrier."]}, "run_times": {"this_property": ["Our DFT code, r²SCAN single point, 9 runs: from 5 s (8 atoms, 108 k-points) to 53 s (64 atoms, 1 k-point, spin-polarised, charged cell) on 4 vCPUs, summing to 3.5 min.", "Our DFT code, HSE06 single point (8 atoms, 72 k-points): 9 s on 16 vCPUs (AMD EPYC).", "Our DFT code, r²SCAN single point with band energies (8 atoms, 250 k-points, bands at 4 k-points): 7 s on 4 vCPUs (AMD EPYC).", "Our DFT code, r²SCAN DFPT Γ-point phonons, permittivity and Born charges with their ground state (8 atoms, 108 k-points, further k-points of its own for the field's response): 10 s on 16 vCPUs (AMD EPYC).", "pydefect, finite-size charge corrections, 36 runs: 2 to 3 s each on 4 vCPUs, summing to 88 s.", "Its runs, timed or not, include those on the perfect crystal, and any on an element, but not those behind its hull of competing phases."]}}